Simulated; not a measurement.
{"formula": "C20H17F5N2O2", "space_group": "P1", "property": "relaxed structure and formation energy", "method": {"name": "r²SCAN+rVV10", "program": "dft", "known_error": "On molecular and organic crystals with hydrogen in our tests, none with a Hubbard U, it put 14 formation energies 0.1 eV per atom below their measured enthalpies, and made volumes 5% too small, on average. Its competing phases and elements may have used any of our builds. Put on one zero, their energies agreed within 0.13 meV per atom in nine of ten, but about one magnetic run in fifty ended in another state."}, "notes": ["The hull is built from a list of measured and predicted phases of these elements, in the same method. Most of those were relaxed by a learned potential and then loosely by DFT, which in a few left the potential's cell as it was.", "The formation energy leaves out zero-point energy, which matters with so much hydrogen.", "The cohesive energy is relative to free atoms, and not to free molecules.", "An organic compound can lie far above the hull and still keep, since its bonds change only over high barriers.", "The groups are judged by their atoms' distances, and leave out bonds to metals.", "A label such as C1 counts that element's sites, in the structure's order.", "The formation energy is relative to graphite, H₂ molecules, O₂ molecules, N₂ molecules and F₂ molecules.", "Our list of phases has no other structure of this formula, so none was compared.", "In a crystal of molecules, the gap in r²SCAN+rVV10 was typically 35 to 45% narrower than by G₀W₀ in our tests."], "caution": "Some of these results are doubtful; see the notes after them.", "structure": {"cell": {"a": 5.772, "b": 6.657, "c": 11.336, "alpha": 101.12, "beta": 88.68, "gamma": 92.41}, "sites": [["C", "1a", 0, 0, 0], ["C", "1a", -0.0228, 0.9258, 0.558], ["C", "1a", -0.0375, 0.213, 0.3251], ["C", "1a", 0.0273, 0.521, 0.733], ["C", "1a", 0.0449, 0.9149, 0.4241], ["C", "1a", 0.4943, 0.1184, 0.8187], ["C", "1a", 0.5358, 0.5054, 0.5225], ["C", "1a", 0.5758, 0.8218, 0.9184], ["C", "1a", 0.577, 0.1046, 0.6865], ["C", "1a", 0.5449, 0.0433, 0.2387], ["C", "1a", 0.6451, 0.0115, 0.8914], ["C", "1a", 0.6221, 0.2286, 0.211], ["C", "1a", 0.7149, 0.7231, 0.9864], ["C", "1a", 0.6791, -0.0548, 0.3084], ["C", "1a", 0.7479, 0.8167, 0.5726], ["C", "1a", 0.8107, 0.2107, 0.6768], ["C", "1a", 0.8592, 0.0994, 0.9336], ["C", "1a", 0.8353, 0.3121, 0.2529], ["C", "1a", 0.9283, 0.8113, 0.0268], ["C", "1a", 0.8916, 0.0263, 0.3548], ["H", "1a", 0.0374, 0.7344, 0.0792], ["H", "1a", -0.0089, 0.6767, 0.7773], ["H", "1a", 0.049, 0.7542, 0.3801], ["H", "1a", 0.085, 0.5145, 0.6403], ["H", "1a", 0.113, 0.8433, 0.5929], ["H", "1a", 0.1652, 0.0707, 0.0317], ["H", "1a", 0.1598, 0.4581, 0.7814], ["H", "1a", 0.2207, 0.981, 0.4232], ["H", "1a", 0.3182, 0.0511, 0.8151], ["H", "1a", 0.4055, 0.5701, 0.4743], ["H", "1a", 0.4098, 0.7523, 0.8866], ["H", "1a", 0.4484, 0.1864, 0.646], ["H", "1a", 0.478, 0.5113, 0.6151], ["H", "1a", 0.4855, 0.2807, 0.8598], ["H", "1a", 0.5695, 0.3492, 0.4781], ["H", "1a", 0.6569, 0.577, 1.0078], ["H", "1a", 0.9144, 0.2486, 0.9154], ["O", "1a", 0.7518, 0.6181, 0.5198], ["O", "1a", 0.8125, 0.406, 0.7362], ["N", "1a", -0.0096, 0.1361, 0.6214], ["N", "1a", 0.5667, 0.8926, 0.6255], ["F", "1a", -0.0799, 0.4836, 0.2209], ["F", "1a", 0.1674, 0.3009, 0.3626], ["F", "1a", 0.3435, -0.0432, 0.1964], ["F", "1a", 0.4947, 0.3229, 0.1435], ["F", "1a", 0.5976, 0.7624, 0.3266]], "relaxed_in": "r²SCAN+rVV10", "before_relaxation": {"source": "a measured one from the Crystallography Open Database", "space_group": "P1", "cell": {"a": 5.88, "b": 7.449, "c": 11.197, "alpha": 98.41, "beta": 90.13, "gamma": 91.97}, "sites": [["C", "1a", 0, 0, 0], ["C", "1a", 0.0001, 0.9666, 0.5653], ["C", "1a", 0.0305, 0.2474, 0.3454], ["C", "1a", 0.0495, 0.4971, 0.724], ["C", "1a", 0.0802, 0.9579, 0.4333], ["C", "1a", 0.5233, 0.1379, 0.809], ["C", "1a", 0.5644, 0.5958, 0.5237], ["C", "1a", 0.595, 0.8556, 0.8994], ["C", "1a", 0.6045, 0.1319, 0.6774], ["C", "1a", 0.6263, 0.1267, 0.2386], ["C", "1a", 0.6642, 0.0289, 0.8818], ["C", "1a", 0.712, 0.2947, 0.2245], ["C", "1a", 0.7261, 0.756, 0.9675], ["C", "1a", 0.745, 0.0201, 0.3053], ["C", "1a", 0.7709, 0.8751, 0.5731], ["C", "1a", 0.838, 0.2209, 0.6712], ["C", "1a", 0.8681, 0.1012, 0.9331], ["C", "1a", 0.9163, 0.3548, 0.2771], ["C", "1a", 0.9312, 0.8324, 0.0179], ["C", "1a", 0.9487, 0.076, 0.3616], ["H", "1a", 0.0201, 0.767, 0.0638], ["H", "1a", 0.0317, 0.6183, 0.7649], ["H", "1a", 0.0657, 0.8332, 0.3938], ["H", "1a", 0.093, 0.5016, 0.6419], ["H", "1a", 0.1084, 0.8989, 0.6064], ["H", "1a", 0.1377, 0.0492, 0.0329], ["H", "1a", 0.1651, 0.4395, 0.7639], ["H", "1a", 0.24, 0.9949, 0.4333], ["H", "1a", 0.3666, 0.0925, 0.8082], ["H", "1a", 0.4536, 0.6482, 0.4774], ["H", "1a", 0.4589, 0.8051, 0.8652], ["H", "1a", 0.4978, 0.2004, 0.6359], ["H", "1a", 0.5112, 0.5977, 0.6048], ["H", "1a", 0.5271, 0.2632, 0.8479], ["H", "1a", 0.5873, 0.4727, 0.4879], ["H", "1a", 0.6779, 0.6398, 0.9795], ["H", "1a", 0.917, 0.2179, 0.9226], ["O", "1a", 0.7749, 0.6984, 0.5252], ["O", "1a", 0.8386, 0.3956, 0.7258], ["N", "1a", 0.0154, 0.1532, 0.6243], ["N", "1a", 0.5916, 0.944, 0.618], ["F", "1a", 0.0072, 0.518, 0.2618], ["F", "1a", 0.2301, 0.31, 0.3953], ["F", "1a", 0.4277, 0.0646, 0.1865], ["F", "1a", 0.5986, 0.3979, 0.1581], ["F", "1a", 0.6568, 0.8535, 0.3124]]}}, "values": {"formation_energy_eV_per_atom": -0.308, "energy_above_hull_meV_per_atom": 336, "cohesive_energy_eV_per_atom": 4.95, "band_gap_eV": 4.16, "gap_is_direct": true, "least_direct_gap_eV": 4.16, "density_g_per_cm3": 1.6, "volume_Å3_per_atom": 9.28, "magnetic_order": "none", "covalent_groups_of_non_metals_per_formula_unit": {"C20H17F5N2O2": 1}, "dimensions_of_bonding": 0, "is_polar": true, "nearest_neighbours_Å": {"C–H": 1.08, "C–N": 1.27, "C–F": 1.33, "C–O": 1.34, "C–C": 1.38}, "neighbours": {"C1, C8, C13, C17 and C19": "1 H at 1.08 to 1.09 Å and 2 C at 1.39 to 1.40 Å (C–C–C 119 to 121°)", "C2 and C9": "1 H at 1.10 Å, 1 N at 1.44 to 1.45 Å and 2 C at 1.50 to 1.55 Å", "C3, C10, C12, C14 and C18": "1 F at 1.33 to 1.34 Å and 2 C at 1.38 to 1.39 Å", "C4 and C7": "3 H at 1.09 Å and 1 O at 1.43 Å", "C5 and C6": "2 H at 1.09 Å (108° apart) and 2 C at 1.50 to 1.55 Å (C–C–C 114 to 116°)", "C11 and C20": "3 C at 1.39 to 1.50 Å", "C15 and C16": "1 N at 1.27 Å, 1 O at 1.34 Å and 1 C at 1.50 to 1.51 Å", "H1, H2, H3, H4, H5, H6, H7, H8, H9, H10, H11, H12, H13, H14, H15, H16 and H17": "1 C at 1.08 to 1.10 Å", "O1 and O2": "2 C at 1.34 to 1.43 Å (115 to 116° apart)", "N1 and N2": "2 C (1 at 1.27 and 1 at 1.44 to 1.45 Å) (118 to 119° apart)", "F1, F2, F3, F4 and F5": "1 C at 1.33 to 1.34 Å"}, "lowest_mixture_of_other_formulas": [{"formula": "C", "share_of_atoms": 0.424}, {"formula": "NH4HF2", "space_group": "Pmna", "share_of_atoms": 0.348, "formation_energy_eV_per_atom": -1.183, "structure_is_from": "the Materials Project"}, {"formula": "(H3O)F", "space_group": "Pnma", "share_of_atoms": 0.109, "formation_energy_eV_per_atom": -1.363, "structure_is_from": "the Materials Project"}, {"formula": "H2O", "space_group": "R-3", "share_of_atoms": 0.065, "formation_energy_eV_per_atom": -1.067, "structure_is_from": "the Materials Project"}, {"formula": "CH4", "space_group": "I-43m", "share_of_atoms": 0.054, "formation_energy_eV_per_atom": -0.258, "structure_is_from": "the Materials Project"}], "energy_above_that_mixture_meV_per_atom": 336}, "measured": ["Measured at 293 K: a = 5.880 Å, b = 7.449 Å, c = 11.197 Å, α = 98.41°, β = 90.13° and γ = 91.97° (Bolte et al., Acta Crystallographica C, 1999; COD 2008640). The relaxed volume is 11.9% smaller. In the measured cell, the relaxed fractional coordinates put the farthest atom 0.70 Å from its measured place.", "Measured: volume 10.54 Å³/atom (293 K, diffraction)."], "notes_on_the_results": {"notes": ["DFT reaches this structure both by itself and after a learned potential has taken the relaxation's first steps. No distortion of lower symmetry was looked for, except any that an order of spins or orbitals brings, so the crystal may be unstable against one.", "The crystal's relaxation moved far from the starting structure.", "Its volume ends 12% smaller and its cell's b ends 11% shorter than in the measured structure from which it began. The calculation leaves out thermal and zero-point expansion.", "The strongest bonds, judged by their lengths, form separate C₂₀H₁₇O₂N₂F₅ groups, and the shortest contact between those is H–H at 2.26 Å. Between atoms other than H it is F–F at 2.77 Å.", "No moments survive from a start with parallel spins.", "The band gap is direct, at Γ. The valence bands are as high at the zone-boundary point k = (0, 0.5, 0), to within 0.01 eV. Here k is in the reciprocal axes of the conventional cell."]}, "run_times": {"relaxation_and_ground_state": ["The learned potential PET-MAD, first guess at the structure, which DFT may not use (46 atoms): 28 s on 4 vCPUs (Intel Xeon).", "r²SCAN+rVV10 single point, 2 runs (46 atoms, 18 k-points, spin-polarised): 14 to 18 s each on 16 vCPUs (AMD EPYC).", "r²SCAN+rVV10 relaxation, 5 runs (46 atoms): from 9 s (18 k-points, 2 steps) to 36 s (18 k-points, 12 steps) on 16 vCPUs (AMD EPYC), summing to 2.0 min.", "r²SCAN+rVV10 single point with band energies, 2 runs (46 atoms, 24 k-points): 20 s (bands at 22 k-points) and 37 s (bands at 107 k-points) on 16 vCPUs (AMD EPYC).", "Together these used 58 vCPU-minutes."]}}